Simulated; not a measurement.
{"formula": "HfO2", "space_group": "C2/m", "property": "band gap under pressure", "method": {"name": "r²SCAN, from cells of slightly less and more volume with the shape and atoms relaxed, at 0 K", "program": "dft", "known_error": "In our tests of r²SCAN on nine mostly stiff crystals without moments, the gap's dE/d ln V was on average 1.0 eV from the measured one and its dE/dP 7 meV per GPa, though a soft crystal's error per GPa can be many times that."}, "notes": ["The slopes leave out spin–orbit coupling, which can change them.", "The remaining notes are on the crystal's structure and ground state.", "The gap in r²SCAN is typically 20 to 30% too narrow, by our tests."], "values": {"gap_slope_with_pressure_meV_per_GPa": 27.7, "gap_slope_with_log_volume_eV": -5.07, "least_direct_gap_slope_with_log_volume_eV": -5.18, "hydrostatic_bulk_modulus_GPa": 183}, "measured": ["Measured on HfO2 (PbCl2 type, Pnma): bulk modulus 340 GPa."], "structure": {"cell": {"a": 13.132, "b": 3.963, "c": 6.994, "beta": 107.14}, "sites": [["Hf", "4i", 0.101, 0, 0.211], ["Hf", "4i", 0.1932, 0, 0.7876], ["O", "4i", 0.0591, 0, 0.8775], ["O", "4i", 0.1302, 0, 0.5037], ["O", "4i", 0.261, 0, 0.1468], ["O", "4i", 0.3567, 0, 0.7926]], "relaxed_in": "r²SCAN", "starting_structure": "a calculated one from the Alexandria database"}, "ground_state": {"method": "r²SCAN", "program": "dft", "energy_above_hull_meV_per_atom": 82, "band_gap_eV": 5.48, "band_gap_with_spin_orbit_eV": 5.47, "magnetic_order": "none"}, "notes_on_the_results": {"notes": ["With 2% less and more volume (steps of 0.02 in ln V), and the shape and atoms relaxed, the pressure changes by +3.76 and −3.54 GPa, which is a bulk modulus of 183 GPa. Each 1% of volume changes a by 0.33%, b by 0.37% and c by 0.26%, and the angles too.", "The r²SCAN gap changes by +105 meV when squeezed and by −98 meV when stretched, so dE/d ln V is −5.07 eV and dE/dP is 27.7 meV per GPa.", "The least direct gap changes by +108 meV when squeezed and by −99 meV when stretched, so its dE/d ln V is −5.18 eV and its dE/dP is 28.3 meV per GPa.", "The remaining notes are on the crystal's structure and ground state.", "The crystal lies 82 meV per atom above another structure of this formula, a measured one (COD 1528988) in space group P2_1/c."]}, "run_times": {"this_property": ["r²SCAN relaxation in a fixed cell, 9 runs (12 atoms, 240 k-points): from 15 s (4 steps) to 35 s (6 steps) on 16 vCPUs, summing to 3.7 min.", "r²SCAN single point with band energies, 3 runs (12 atoms, 72 k-points): from 16 s to 20 s (both of those: bands at 66 k-points) on 4 vCPUs (Intel Xeon), summing to 52 s.", "Together these used 63 vCPU-minutes."]}}